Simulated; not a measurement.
{"title": "Ligand exchange on a hydrogen-ended face, on Si(100)-(2×1), with one H on each dimer atom: BCl₃ binds at Si–H and loses Cl as HCl", "sort": "ligand exchange on a hydrogen-ended face", "process": "Steps of this sort occur in a precursor's half-cycle of atomic layer deposition. These molecules and this surface are one of many combinations that were calculated for comparison, and need not be a working process.", "equation": "Si–H* + BCl₃ → Si–BCl₂* + HCl", "notation": "A star marks what is bound to the surface.", "surface": "Si(100)-(2×1), with one H on each dimer atom", "molecules": ["BCl₃, boron trichloride", "HCl, hydrogen chloride"], "series": [{"series": "on several surfaces: BCl₃ binds at X–H and loses Cl as HCl", "what_changes": "the surface", "here": "Si(100)-(2×1), with one H on each dimer atom"}, {"series": "on Si(100)-(2×1), with one H on each dimer atom: MCl₃ binds at Si–H and loses Cl as HCl", "what_changes": "the central atom M", "here": "B"}, {"series": "on Si(100)-(2×1), with one H on each dimer atom: BL₃ binds at Si–H and loses L as HL", "what_changes": "the ligand L", "here": "Cl"}], "method": {"slab": "The slab was cut from the bulk crystal, with 7 atomic layers and an H-capped back. The lowest 2 layers and their H are held. The cell has r²SCAN+rVV10's own lattice constants. This is the flat monohydride, whereas a wafer that was last cleaned in HF is rougher and richer in H. For this record DFT relaxed all but the 32 held atoms of the slab's 80 (Si₅₆H₂₄), in a periodic cell of 10.87 by 10.87 Å at 90° (1.18 nm²) that is 25 Å high.", "dft": "Plane-wave PAW DFT in our DFT code, with a cutoff of 510 eV (around which the plane waves fade out), a 2×2 mesh of k-points shifted from Γ by 0.5 and 0.5 of a step, Gaussian smearing of 0.01 eV and a dipole correction. Each gas is one molecule in a box, at the same cutoff. Structures were converged on r²SCAN+rVV10's own forces, to 0.03 eV/Å unless a doubt says otherwise, by our optimiser, in which a learned potential only chooses the next point. Each energy is then a single point with a search for lower electronic states, magnetic ones included. The values in HSE06-D3(BJ), rev-vdW-DF2, RPBE and ωB97M-V are such single points on r²SCAN+rVV10's structures, and not those methods' own minima or saddles. RPBE has no dispersion term, so can put a state that dispersion binds, as it does a large adsorbed molecule, far too high.", "search": "Paths were searched with the potential PET-MAD (PET-MAD-S 1.6, learned from r²SCAN without spin), with D3(BJ) added. From 2 choices of reacting atoms it relaxed 191 poses with the bonds half made, tried to climb from 3 of them to saddles, and drove the bonds from 20 other starts, and found 23 paths, repeats included. A second learned potential made 120 further searches for saddles and relaxed 200 poses of the adsorbed gas. 5 of the lowest paths were then tried in DFT. The record gives one that runs downhill from the gas if there is one, and otherwise the lowest, preferring those without side reactions. Each saddle has a negative curvature in DFT, and was followed down on both sides. A lower path, or another reaction altogether, may exist. Any barrier between the gas and the path's start wasn't searched for in DFT.", "clusters": "A value “on a cluster” is the slab's in ωB97M-V, plus the named method's less ωB97M-V's on H10BCl3Si4, which is cut from each structure around the reacting atoms, with H on its 8 cut bonds. A gas is its own cluster. Those runs are our DFT code's, all-electron and scalar-relativistic, with the functionals in x2c-TZVPPall with added diffuse functions, and with no counterpoise correction. CCSD(T) is on restricted Hartree–Fock orbitals, with a frozen core and frozen natural orbitals, in x2c-TZVPPall, and MP2 adds the step to x2c-QZVPPall with diffuse functions, without extrapolating. Whatever the cluster leaves out, such as most of a molecule's binding by dispersion, stays the hybrid's. As a test of the cut, the change from r²SCAN+rVV10 to ωB97M-V in the barrier differs by 0.04 eV between cluster and slab, or 3% of that value.", "zero_point_terms": "They are harmonic, from the vibrations of 10 atoms at and around the reacting bonds, with all the others held. Each is for r²SCAN+rVV10's own states, and needn't suit a method whose value is between others.", "warnings": "The optimiser's points go through the program's interface for dynamics, which can warn of a trajectory's energy whenever the search jumps to an unrelated structure. A real change of electronic state at a given structure shows against its single point, and is then listed as a doubt."}, "known_errors": ["This sort of step hasn't been checked against measurements. Where 17 of our saddles' energies from the gas were set against experiments, mostly for small molecules on silicon and metals, r²SCAN+rVV10 was off by 0.38 eV on average (70% of their mean size), and too low in 16. On the same structures the error was 0.30 eV (55%) in rev-vdW-DF2, 0.28 eV (51%) in RPBE.", "In 97 random steps of this kind, searched with one potential, a second search with twice the tries found a path more than 0.1 eV lower, or one with no barrier, in 16, where barriers averaged 0.9 eV. Three slower ones hadn't ended, and neither search can find a mechanism that wasn't among its routes.", "On our structures, mostly of non-metals, VASP's single points repeated 133 of r²SCAN+rVV10's barriers to 0.008 eV on average (1% of their mean size), and 159 reaction energies to 0.012 eV (1%). A finer k-mesh moved such values by under 0.01 eV on average (under 1%), and by 0.17 eV at most.", "Energies are electronic ones, extrapolated to no smearing, with no zero-point, thermal or entropy terms and no spin–orbit coupling. They hold for this slab and coverage, and the slab's size wasn't varied for this case."], "reacting_bonds": {"site_and_mechanism": "at a SiH bonded to three Si, with that group's own hydrogen", "bonds_to_form": ["H79–Cl83", "B81–Si55"], "bonds_to_break": ["Si55–H79"], "bonds_free_to_break_or_stay": ["B81–Cl83"]}, "outcome": "One saddle was found on the path.", "values": [{"quantity": "barrier", "definition": "The energy of the saddle less that of the path's start.", "eV": {"r²SCAN+rVV10": 1.45, "CCSD(T) on a cluster": 1.72, "HSE06-D3(BJ)": 1.46, "rev-vdW-DF2": 1.39, "RPBE": 1.75, "ωB97M-V": 1.74}, "agreement": "The slab's 4 methods with dispersion span 0.35 eV, or 24% of r²SCAN+rVV10's value.", "zero_point_term_to_add_eV": {"r²SCAN+rVV10": -0.07}}, {"quantity": "saddle's energy from the gas", "definition": "The energy of the saddle less that of the reactants apart. It's negative where the saddle lies below the gas's level.", "eV": {"r²SCAN+rVV10": 1.2, "CCSD(T) on a cluster": 1.4, "HSE06-D3(BJ)": 1.1, "rev-vdW-DF2": 1.12, "RPBE": 1.95, "ωB97M-V": 1.42}, "agreement": "The slab's 4 methods with dispersion agree on the sign, and span 0.32 eV, or 27% of r²SCAN+rVV10's value. RPBE, without dispersion, has the same sign as r²SCAN+rVV10.", "zero_point_term_to_add_eV": {"r²SCAN+rVV10": -0.06}}, {"quantity": "reverse barrier", "definition": "The energy of the saddle less that of the path's end.", "eV": {"r²SCAN+rVV10": 0.79, "CCSD(T) on a cluster": 1.09, "HSE06-D3(BJ)": 0.87, "rev-vdW-DF2": 0.76, "RPBE": 0.94, "ωB97M-V": 1.07}, "agreement": "The slab's 4 methods with dispersion span 0.31 eV, or 39% of r²SCAN+rVV10's value.", "zero_point_term_to_add_eV": {"r²SCAN+rVV10": -0.05}}, {"quantity": "largest rise", "definition": "Each method's own largest rise from one state to a later one, between the reactants and the products, among the states that it calculated. In r²SCAN+rVV10 it's from the path's start to the saddle.", "eV": {"r²SCAN+rVV10": 1.45, "CCSD(T) on a cluster": 1.72, "HSE06-D3(BJ)": 1.46, "rev-vdW-DF2": 1.39, "RPBE": 1.95, "ωB97M-V": 1.74}, "agreement": "The slab's 4 methods with dispersion span 0.35 eV, or 24% of r²SCAN+rVV10's value.", "zero_point_term_to_add_eV": {"r²SCAN+rVV10": -0.07}}, {"quantity": "adsorption energy", "definition": "The energy of the path's start less that of the reactants apart. It's negative where the gas binds, before it reacts. Only places near the reacting sites were searched.", "eV": {"r²SCAN+rVV10": -0.26, "CCSD(T) on a cluster": -0.32, "HSE06-D3(BJ)": -0.36, "rev-vdW-DF2": -0.26, "RPBE": 0.2, "ωB97M-V": -0.33}, "agreement": "The slab's 4 methods with dispersion agree on the sign, and span 0.10 eV, or 38% of r²SCAN+rVV10's value. RPBE, without dispersion, has the opposite sign to r²SCAN+rVV10.", "zero_point_term_to_add_eV": {"r²SCAN+rVV10": 0.01}}, {"quantity": "reaction energy", "definition": "The energy of the products apart less that of the reactants apart. It's negative where the step releases energy. The surface after was relaxed from this path's end, and may not be in its lowest form.", "eV": {"r²SCAN+rVV10": 0.59, "CCSD(T) on a cluster": 0.49, "HSE06-D3(BJ)": 0.43, "rev-vdW-DF2": 0.53, "RPBE": 0.83, "ωB97M-V": 0.55}, "agreement": "The slab's 4 methods with dispersion agree on the sign, and span 0.16 eV, or 27% of r²SCAN+rVV10's value. RPBE, without dispersion, has the same sign as r²SCAN+rVV10.", "zero_point_term_to_add_eV": {"r²SCAN+rVV10": -0.05}}, {"quantity": "reaction energy before anything leaves", "definition": "The energy of the path's end less that of the reactants apart.", "eV": {"r²SCAN+rVV10": 0.4, "CCSD(T) on a cluster": 0.31, "HSE06-D3(BJ)": 0.23, "rev-vdW-DF2": 0.37, "RPBE": 1.01, "ωB97M-V": 0.35}, "agreement": "The slab's 4 methods with dispersion agree on the sign, and span 0.17 eV, or 42% of r²SCAN+rVV10's value. RPBE, without dispersion, has the same sign as r²SCAN+rVV10.", "zero_point_term_to_add_eV": {"r²SCAN+rVV10": -0.01}}, {"quantity": "desorption energy of what leaves", "definition": "The energy of the products apart less that of the path's end. It includes the surface's relaxation afterwards, and no barrier to it was searched for.", "eV": {"r²SCAN+rVV10": 0.18, "CCSD(T) on a cluster": 0.18, "HSE06-D3(BJ)": 0.2, "rev-vdW-DF2": 0.16, "RPBE": -0.18, "ωB97M-V": 0.2}, "agreement": "The slab's 4 methods with dispersion agree on the sign, and span 0.04 eV, or 22% of r²SCAN+rVV10's value. RPBE, without dispersion, has the opposite sign to r²SCAN+rVV10.", "zero_point_term_to_add_eV": {"r²SCAN+rVV10": -0.03}}], "rate_constants": {"about": "log₁₀ of rates in s⁻¹ over one saddle at one site, by harmonic transition-state theory. Each takes its method's energies, and r²SCAN+rVV10's quantum vibrations of the atoms that the zero-point terms cover, with those under 50 cm⁻¹ raised to that. The spread is that of the methods with dispersion. It isn't the whole error, since tunnelling, other paths, anharmonic motion and the other atoms' entropy are left out. None is given where a barrier is too low for the theory, or from a molecule that the method binds by under 3kT. They haven't been checked against measurements, and aren't rates of growth or etching.", "tables": [{"of": "From the gas over the saddle. It's for a free site and an ideal gas at 1 Torr, and holds while adsorbed molecules mostly desorb again. None is given where they would mostly fill the site.", "rates": [{"celsius": 100, "log10_per_second": {"r²SCAN+rVV10": -14.3, "CCSD(T) on a cluster": -17.2, "HSE06-D3(BJ)": -13.0, "rev-vdW-DF2": -13.4, "RPBE": -24.6, "ωB97M-V": -17.4}, "spread_in_decades": 4.4}, {"celsius": 200, "log10_per_second": {"r²SCAN+rVV10": -10.9, "CCSD(T) on a cluster": -13.1, "HSE06-D3(BJ)": -9.9, "rev-vdW-DF2": -10.1, "RPBE": -19.0, "ωB97M-V": -13.3}, "spread_in_decades": 3.4}, {"celsius": 300, "log10_per_second": {"r²SCAN+rVV10": -8.6, "CCSD(T) on a cluster": -10.4, "HSE06-D3(BJ)": -7.8, "rev-vdW-DF2": -8.0, "RPBE": -15.3, "ωB97M-V": -10.6}, "spread_in_decades": 2.8}, {"celsius": 400, "log10_per_second": {"r²SCAN+rVV10": -7.0, "CCSD(T) on a cluster": -8.5, "HSE06-D3(BJ)": -6.3, "rev-vdW-DF2": -6.4, "RPBE": -12.7, "ωB97M-V": -8.7}, "spread_in_decades": 2.4}]}, {"of": "From the path's start over the saddle. The molecule can desorb instead, so this doesn't rank gases by how readily they react.", "rates": [{"celsius": 100, "log10_per_second": {"r²SCAN+rVV10": -6.6, "CCSD(T) on a cluster": -10.2, "HSE06-D3(BJ)": -6.6, "rev-vdW-DF2": -5.7, "RPBE": null, "ωB97M-V": -10.5}, "spread_in_decades": 4.8}, {"celsius": 200, "log10_per_second": {"r²SCAN+rVV10": -2.6, "CCSD(T) on a cluster": -5.4, "HSE06-D3(BJ)": -2.6, "rev-vdW-DF2": -1.9, "RPBE": null, "ωB97M-V": -5.7}, "spread_in_decades": 3.8}, {"celsius": 300, "log10_per_second": {"r²SCAN+rVV10": 0.0, "CCSD(T) on a cluster": -2.4, "HSE06-D3(BJ)": 0.0, "rev-vdW-DF2": 0.6, "RPBE": null, "ωB97M-V": -2.6}, "spread_in_decades": 3.2}, {"celsius": 400, "log10_per_second": {"r²SCAN+rVV10": 1.8, "CCSD(T) on a cluster": -0.2, "HSE06-D3(BJ)": 1.8, "rev-vdW-DF2": 2.3, "RPBE": null, "ωB97M-V": -0.3}, "spread_in_decades": 2.6}]}, {"of": "Backwards from the path's end over the saddle. The molecule can desorb instead, so this doesn't rank gases by how readily they react.", "rates": [{"celsius": 100, "log10_per_second": {"r²SCAN+rVV10": 1.5, "CCSD(T) on a cluster": -2.6, "HSE06-D3(BJ)": 0.4, "rev-vdW-DF2": 1.9, "RPBE": null, "ωB97M-V": -2.3}, "spread_in_decades": 4.5}, {"celsius": 200, "log10_per_second": {"r²SCAN+rVV10": 3.5, "CCSD(T) on a cluster": 0.3, "HSE06-D3(BJ)": 2.7, "rev-vdW-DF2": 3.9, "RPBE": null, "ωB97M-V": 0.6}, "spread_in_decades": 3.6}, {"celsius": 300, "log10_per_second": {"r²SCAN+rVV10": 4.9, "CCSD(T) on a cluster": 2.2, "HSE06-D3(BJ)": 4.2, "rev-vdW-DF2": null, "RPBE": null, "ωB97M-V": 2.4}}]}]}, "notes": ["A separate search over sites and conformers found no product of this equation alone that lies more than 0.05 eV below this path's."], "states": {"about": "All of these are r²SCAN+rVV10's, unless a key names another method. An atom's number is its place in the cell, and a bonded neighbour is any atom within about 1.3 times the sum of the covalent radii, which at a saddle can be a mere contact. Energies count from the surface before the step, with any arriving gas far away. An imaginary wavenumber is from DFT's curvature along a direction that the optimiser's model gave, so its size is a lower limit. Stiff vibrations are the harmonic ones above 1300 cm⁻¹, of the atoms around the reacting bonds alone. Bader's charges are left out where their basins were doubtful, and on a slab with covalent bonds between like atoms, where their signs can mislead. Löwdin's are on another scale, and are too positive by the electrons that their orbitals miss, as their mean shows. A slab's gap and edges are those of the whole thin slab at its k-points, surface states and underside included, so they aren't the material's own. Those points omit Γ, so they can overstate even the slab's gap, and serve only to compare states. Where a molecule has no bound empty level, its LUMO is a state of its box. The dipole is the whole cell's, and is positive where its positive end is on top.", "in_order": [{"state": "the surface before the step", "is": "a minimum", "lengths_Å": {"Si55–H79": 1.49}, "stiff_vibrations_per_cm": [2155, 2161], "bonded_neighbours_Å": {"Si55": "H79 1.49, Si42 2.36, Si47 2.36, Si54 2.41", "H79": "Si55 1.49"}, "loewdin_charges_e": {"Si55": 0.15, "H79": -0.04, "mean of all atoms": 0.04}, "gap_eV": {"r²SCAN+rVV10": 1.69, "HSE06-D3(BJ)": 2.12}, "band_edges_from_the_vacuum_eV": {"r²SCAN+rVV10": {"highest_filled": -5.24, "lowest_empty": -3.56}, "HSE06-D3(BJ)": {"highest_filled": -5.49, "lowest_empty": -3.37}}, "dipole_e_Å": 0.04}, {"state": "the arriving gas", "is": "a molecule of BCl₃", "lengths_Å": {"B81–Cl83": 1.74}, "bonded_neighbours_Å": {"B81": "Cl82 1.74, Cl83 1.74, Cl84 1.74", "Cl83": "B81 1.74"}, "loewdin_charges_e": {"B81": 0.2, "Cl83": 0.01, "mean of all atoms": 0.06}, "homo_lumo_gap_eV": {"r²SCAN+rVV10": 5.6, "HSE06-D3(BJ)": 6.52}}, {"state": "the path's start", "is": "a minimum", "energy_eV": -0.26, "lengths_Å": {"H79–Cl83": 3.04, "B81–Si55": 3.92, "Si55–H79": 1.49, "B81–Cl83": 1.74}, "stiff_vibrations_per_cm": [2156, 2174], "bonded_neighbours_Å": {"Si55": "H79 1.49, Si47 2.35, Si42 2.35, Si54 2.41", "H79": "Si55 1.49", "B81": "Cl83 1.74, Cl82 1.74, Cl84 1.74", "Cl83": "B81 1.74"}, "loewdin_charges_e": {"Si55": 0.16, "H79": -0.07, "B81": 0.18, "Cl83": 0.02, "mean of all atoms": 0.04}, "gap_eV": {"r²SCAN+rVV10": 1.68, "HSE06-D3(BJ)": 2.11}, "dipole_e_Å": 0.03}, {"state": "the saddle", "is": "a saddle", "energy_eV": 1.2, "lengths_Å": {"H79–Cl83": 1.56, "B81–Si55": 2.16, "Si55–H79": 1.91, "B81–Cl83": 2.33}, "angles_deg": {"Si55–H79–Cl83": 177, "B81–Cl83–H79": 37, "H79–Si55–B81": 41, "Cl83–B81–Si55": 101}, "imaginary_wavenumber_per_cm": 673, "stiff_vibrations_per_cm": [1416, 2179], "bonded_neighbours_Å": {"Si55": "B81 2.16, Si42 2.37, Si47 2.37, Si54 2.40", "H79": "B81 1.44, Cl83 1.56", "B81": "H79 1.44, Cl82 1.76, Cl84 1.77, Cl83 2.33, Si55 2.16", "Cl83": "H79 1.56, B81 2.33"}, "loewdin_charges_e": {"Si55": 0.18, "H79": 0.21, "B81": -0.01, "Cl83": -0.21, "mean of all atoms": 0.04}, "gap_eV": {"r²SCAN+rVV10": 1.68, "HSE06-D3(BJ)": 2.11}, "dipole_e_Å": -0.29}, {"state": "the path's end", "is": "a minimum", "energy_eV": 0.4, "lengths_Å": {"H79–Cl83": 1.29, "B81–Si55": 2.01, "Si55–H79": 3.64, "B81–Cl83": 3.35}, "stiff_vibrations_per_cm": [2089, 2830], "bonded_neighbours_Å": {"Si55": "B81 2.01, Si47 2.35, Si42 2.37, Si54 2.41", "H79": "Cl83 1.29", "B81": "Cl84 1.75, Cl82 1.75, Si55 2.01", "Cl83": "H79 1.29"}, "loewdin_charges_e": {"Si55": 0.14, "H79": 0.26, "B81": -0.01, "Cl83": -0.17, "mean of all atoms": 0.04}, "gap_eV": {"r²SCAN+rVV10": 1.69, "HSE06-D3(BJ)": 2.12}, "dipole_e_Å": -0.11}, {"state": "the surface after the step", "is": "a minimum", "lengths_Å": {"B81–Si55": 2.0}, "stiff_vibrations_per_cm": [2159], "bonded_neighbours_Å": {"Si55": "B81 2.00, Si47 2.35, Si42 2.37, Si54 2.41", "B81": "Cl82 1.75, Cl84 1.75, Si55 2.00"}, "loewdin_charges_e": {"Si55": 0.14, "B81": -0.01, "mean of all atoms": 0.04}, "gap_eV": {"r²SCAN+rVV10": 1.69, "HSE06-D3(BJ)": 2.12}, "band_edges_from_the_vacuum_eV": {"r²SCAN+rVV10": {"highest_filled": -5.38, "lowest_empty": -3.69}, "HSE06-D3(BJ)": {"highest_filled": -5.63, "lowest_empty": -3.51}}, "dipole_e_Å": -0.05}, {"state": "the leaving gas", "is": "a molecule of HCl", "lengths_Å": {"H79–Cl83": 1.28}, "stiff_vibrations_per_cm": [2971], "bonded_neighbours_Å": {"H79": "Cl83 1.28", "Cl83": "H79 1.28"}, "loewdin_charges_e": {"H79": 0.28, "Cl83": -0.19, "mean of all atoms": 0.05}, "homo_lumo_gap_eV": {"r²SCAN+rVV10": 7.77, "HSE06-D3(BJ)": 8.29}}]}, "structures": {"about": "Positions in Å of the reacting groups and the atoms that hold them, with the vacuum along +z. The slab is periodic in its plane, so two bonded atoms may be printed a cell apart. The minima and saddles are r²SCAN+rVV10's.", "the path's start": "Si42 6.86 9.43 13.74; Si47 9.59 12.16 13.71; Si54 10.37 8.66 14.94; Si55 8.67 10.37 14.92; H79 8.32 10.79 16.31; B81 6.90 10.53 18.42; Cl82 7.51 8.91 18.62; Cl83 7.76 11.88 19.09; Cl84 5.39 10.79 17.58", "the saddle": "Si42 6.85 9.41 13.72; Si47 9.59 12.17 13.75; Si54 10.42 8.63 14.93; Si55 8.69 10.30 14.90; H79 8.90 11.22 16.56; B81 7.77 10.38 16.85; Cl82 8.01 8.87 17.73; Cl83 9.14 11.92 17.94; Cl84 6.17 11.15 16.84", "the path's end": "Si42 6.87 9.43 13.73; Si47 9.60 12.16 13.73; Si54 10.35 8.65 14.92; Si55 8.67 10.38 14.95; H79 11.01 9.60 17.63; B81 8.05 10.85 16.80; Cl82 7.62 9.59 17.94; Cl83 11.08 10.74 18.21; Cl84 7.82 12.52 17.25"}, "run_times": ["search for the step's paths with the learned potential PET-MAD and D3(BJ) (84 atoms): 519 s on 16 vCPUs (Intel Xeon).", "first guesses at the step's saddles with the learned potential PET-MAD and D3(BJ) (84 atoms): 113 s on 16 vCPUs (AMD EPYC).", "searches for saddles and their ends with a learned potential, and not DFT, 3 runs (84 atoms): 4 to 111 s each on one shared H100.", "turning groups about their bonds, with no energies: 2 s on 4 vCPUs (AMD EPYC).", "relaxations with a learned potential, and not DFT, 2 runs (82 to 84 atoms): 22 to 24 s each on one shared H100.", "checks of the proposed structures with the learned potential PET-MAD and D3(BJ), 2 runs (84 atoms): 21 to 97 s each on 8 vCPUs (AMD EPYC).", "r²SCAN+rVV10 relaxation in our DFT code, with the learned potential PET-MAD choosing the steps, 8 runs (80 to 84 atoms): 31 to 102 s each on 16 vCPUs (AMD EPYC, Intel Xeon).", "r²SCAN+rVV10 single point in our DFT code, with a search for lower electronic states, 11 runs (80 to 84 atoms): 46 to 105 s each on 16 vCPUs (AMD EPYC, Intel Xeon).", "r²SCAN+rVV10 relaxation of a molecule in our DFT code, with the learned potential PET-MAD choosing the steps, 2 runs (2 to 4 atoms): 13 to 14 s each on 8 vCPUs (AMD EPYC).", "r²SCAN+rVV10 single point of a molecule in our DFT code, with a search for lower electronic states, 2 runs (2 to 4 atoms): 14 to 22 s each on 8 vCPUs (AMD EPYC, Intel Xeon).", "r²SCAN+rVV10 search for saddles and their ends in our DFT code, with the learned potential PET-MAD choosing the steps (84 atoms): 477 s on 16 vCPUs (AMD EPYC).", "search for the lowest product with the learned potential PET-MAD and D3(BJ) (84 atoms): 161 s on 16 vCPUs (AMD EPYC).", "rev-vdW-DF2 single point of a molecule in our DFT code, with a search for lower electronic states, 2 runs (2 to 4 atoms): 18 to 19 s each on 8 vCPUs (AMD EPYC, Intel Xeon).", "RPBE single point of a molecule in our DFT code, with a search for lower electronic states, 2 runs (2 to 4 atoms): 11 s each on 8 vCPUs (AMD EPYC).", "HSE06-D3(BJ) single point of a molecule in our DFT code, with a search for lower electronic states, 2 runs (2 to 4 atoms): 16 to 17 s each on 8 vCPUs (AMD EPYC, Intel Xeon).", "ωB97M-V single point of a molecule in our DFT code, with a search for lower electronic states, 2 runs (2 to 4 atoms): 39 to 44 s each on 8 vCPUs (AMD EPYC).", "rev-vdW-DF2 single point in our DFT code, with a search for lower electronic states (80 atoms): 49 s on 16 vCPUs (AMD EPYC).", "RPBE single point in our DFT code, with a search for lower electronic states (80 atoms): 26 s on 16 vCPUs (AMD EPYC).", "HSE06-D3(BJ) single point in our DFT code, with a search for lower electronic states (80 atoms): 19 s on one H200.", "ωB97M-V single point in our DFT code, with a search for lower electronic states (80 atoms): 27 s on one H200.", "rev-vdW-DF2 single points on 4 structures in our DFT code, with a search for lower electronic states (84 atoms): 177 s on 16 vCPUs (AMD EPYC).", "RPBE single points on 4 structures in our DFT code, with a search for lower electronic states (84 atoms): 123 s on 16 vCPUs (AMD EPYC).", "HSE06-D3(BJ) single points on 4 structures in our DFT code, with a search for lower electronic states (84 atoms): 102 s on one H200.", "ωB97M-V single points on 4 structures in our DFT code, with a search for lower electronic states (84 atoms): 125 s on one H100.", "r²SCAN+rVV10 force constants by finite differences in our DFT code, 5 runs (80 to 84 atoms): 212 to 468 s each on 16 vCPUs (AMD EPYC).", "r²SCAN+rVV10 force constants by finite differences in our DFT code, 2 runs (2 to 4 atoms): 31 to 71 s each on 8 vCPUs (AMD EPYC).", "single points of a molecule or a capped cluster in HSE06-D3(BJ), ωB97M-V, r²SCAN+rVV10, in a triple-zeta basis, in our DFT code, 7 runs (2 to 18 atoms): 6 to 21 s each on 8 vCPUs (AMD EPYC).", "CCSD(T) of a molecule or a capped cluster in a triple-zeta basis, with MP2 in a quadruple-zeta one, in our DFT code, 3 runs (2 to 14 atoms): 5 to 69 s each on 8 vCPUs (AMD EPYC, Intel Xeon).", "CCSD(T) of a molecule or a capped cluster in a triple-zeta basis, with MP2 in a quadruple-zeta one, in our DFT code, 4 runs (16 to 18 atoms): 57 to 110 s each on 16 vCPUs (AMD EPYC)."]}